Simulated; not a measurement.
{"formula": "RbCaCoH6", "space_group": "F-43m", "property": "spin–orbit splittings at the band edges", "method": {"name": "r²SCAN with spin–orbit coupling", "program": "dft", "known_error": "In our tests on 11 semiconductors with no atom heavier than tellurium, r²SCAN's split-off energies were typically 5% under the measured ones (in Carrier and Wei, arXiv:cond-mat/0403409), while its gaps are usually too narrow, and its spin splittings have had only one test against measurement (Sakano et al., arXiv:1205.3005)."}, "notes": ["The bands, and so the gap, were made self-consistent with spin–orbit coupling, with no atom moved.", "The remaining notes are on the crystal's structure and ground state.", "The gap in r²SCAN is typically 20 to 30% too narrow, by our tests."], "values": {"r²SCAN_gap_without_the_coupling_eV": 2.38, "r²SCAN_gap_with_the_coupling_eV": 2.32, "valence_top_at": "Γ", "conduction_bottom_at": "X", "valence_split_off_energy_eV": 0.09, "valence_spin_splitting_meV": 0, "valence_spin_splitting_coefficient_α_eV_Å": "under 0.05", "conduction_spin_splitting_meV": 0, "conduction_spin_splitting_coefficient_α_eV_Å": "under 0.05"}, "structure": {"cell": {"a": 7.528}, "sites": [["Rb", "4a", 0, 0, 0], ["Ca", "4b", 0.5, 0.5, 0.5], ["Co", "4c", 0.25, 0.25, 0.25], ["H", "24g", 0.0446, 0.25, 0.25]], "relaxed_in": "r²SCAN", "starting_structure": "a calculated one, made by putting other elements into a structure from the Materials Project or the Crystallography Open Database and relaxing it with the learned potential PET-OMat"}, "ground_state": {"method": "r²SCAN", "program": "dft", "energy_above_hull_meV_per_atom": 51, "magnetic_order": "none"}, "notes_on_the_results": {"notes": ["Without the coupling, the valence edge at Γ is a threefold level. With it, the edge there is twofold, counting spins, and a fourfold level lies 90 meV lower, which is the split-off energy. The coupling has the reverse of its sign in p orbitals, so papers often give this energy a minus sign.", "Without the coupling, the conduction edge isn't a threefold level that lies clear of the other bands, so it gets no split-off energy.", "Spins at the valence edge: the band's two branches lie within 1 meV of each other. Near Γ they have no splitting that is linear in k, or one with a coefficient under 0.05 eV Å.", "Spins at the conduction edge: the band's two branches lie within 1 meV of each other. Near X they have no splitting that is linear in k, or one with a coefficient under 0.05 eV Å. The fit gives about 0.012, which is too small to be resolved here."]}, "run_times": {"this_property": ["r²SCAN+SOC single point with band energies (9 atoms, 5×5×5 k-mesh, with a search for the band edges over many further k-points): 9 s on 16 vCPUs (Intel Xeon)."]}}